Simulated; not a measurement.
{"formula": "CaOBr2", "space_group": "Cm", "property": "relaxed structure and formation energy", "method": {"name": "r²SCAN", "program": "dft", "known_error": "On layered and molecular crystals in our tests, it missed measured formation enthalpies by 0.09 eV per atom on average, and without dispersion forces made volumes 4% too large. Its competing phases and elements may have used any of our builds. Put on one zero, their energies agreed within 0.13 meV per atom in nine of ten, but about one magnetic run in fifty ended in another state."}, "notes": ["A learned potential took the relaxation's first steps, and DFT finished it. No distortion of lower symmetry was looked for, except any that an order of spins or orbitals brings, so the crystal may be unstable against one.", "The hull is built from a list of measured and predicted phases of these elements, in the same method. Most of those were relaxed by a learned potential and then loosely by DFT, which in a few left the potential's cell as it was.", "A label such as Br1 counts that element's sites, in the structure's order.", "The formation energy is relative to fcc Ca, O₂ molecules and solid Br₂.", "Our list of phases has no other structure of this formula, so none was compared.", "The gap of a halide in r²SCAN is typically 25 to 35% too narrow, by our tests."], "structure": {"cell": {"a": 6.921, "b": 3.939, "c": 7.043, "beta": 94.68}, "sites": [["Ca", "2a", 0, 0, 0], ["O", "2a", 0.338, 0, 0.0897], ["Br", "2a", 0.4534, 0, 0.3411], ["Br", "2a", 0.6486, 0, 0.7361]], "relaxed_in": "r²SCAN", "before_relaxation": {"source": "a calculated one from the Alexandria database", "space_group": "P1", "cell": {"a": 3.964, "b": 4.02, "c": 7.214, "alpha": 96.37, "beta": 91.48, "gamma": 119.45}, "sites": [["Ca", "1a", 0, 0, 0], ["O", "1a", 0.3481, 0.6856, 0.0859], ["Br", "1a", 0.4545, 0.9115, 0.3451], ["Br", "1a", 0.6185, 0.2645, 0.7353]]}}, "values": {"formation_energy_eV_per_atom": -1.708, "energy_above_hull_meV_per_atom": 34, "cohesive_energy_eV_per_atom": 3.6, "band_gap_eV": 2.56, "gap_is_direct": false, "least_direct_gap_eV": 2.89, "density_g_per_cm3": 3.75, "volume_Å3_per_atom": 23.92, "magnetic_order": "none", "dimensions_of_bonding": 2, "is_polar": true, "nearest_neighbours_Å": {"O–Br": 1.88, "Ca–O": 2.37, "Ca–Br": 2.94}, "neighbours": {"Ca": "3 O (1 at 2.37 and 2 at 2.38 Å) and 5 Br (1 at 2.94, 2 at 2.95 and 2 at 3.14 Å) [1 more Br at 3.79 Å]", "O": "1 Br at 1.88 Å and 3 Ca (1 at 2.37 and 2 at 2.38 Å)", "Br1": "1 O at 1.88 Å, 1 Br at 2.99 Å and 2 Ca at 3.14 Å", "Br2": "3 Ca (1 at 2.94 and 2 at 2.95 Å) and 1 Br at 2.99 Å"}, "shortest_distances_of_other_pairs_Å": {"Ca–Ca": 3.94}, "lowest_mixture_of_other_formulas": [{"formula": "CaBr2", "space_group": "R-3m", "share_of_atoms": 0.75, "formation_energy_eV_per_atom": -2.313, "structure_is_from": "Alexandria"}, {"formula": "O2", "space_group": "C2/m", "share_of_atoms": 0.25, "formation_energy_eV_per_atom": -0.028, "structure_is_from": "the Materials Project"}], "energy_above_that_mixture_meV_per_atom": 34}, "notes_on_the_results": {"notes": ["The crystal's relaxation began in space group P1 with 4 atoms in the primitive cell, and ended within 0.03 Å of the higher symmetry of space group Cm.", "Through its 3 O, Ca shares corners with 6 Ca (Ca–O–Ca 112 to 114°). That count leaves out Br.", "The strongest bonds, judged by their lengths, form layers, and the shortest contact between those is Br–Br at 2.99 Å.", "The CaBr₂ in the mixture lies 8 meV per atom below a measured form, which is in space group Pnnm (COD 4031227).", "No moments survive from a start with parallel spins.", "The band gap is indirect, from Γ to the zone-boundary point k = (0, 0, 0.5). The least direct gap lies at the zone-boundary point k = (0, 0, 0.5). Here k is in the reciprocal axes of the conventional cell."]}, "run_times": {"relaxation_and_ground_state": ["The learned potential PET-MAD, first guess at the structure, which DFT may not use (4 atoms): 13 s on 4 vCPUs (AMD EPYC).", "r²SCAN single point (4 atoms, 108 k-points, spin-polarised): 15 s on 4 vCPUs (Intel Xeon).", "r²SCAN relaxation (4 atoms, 108 k-points, 9 steps): 26 s on 4 vCPUs (Intel Xeon).", "r²SCAN relaxation (4 atoms, 480 k-points, 2 steps): 12 s on 16 vCPUs (Intel Xeon).", "r²SCAN single point with band energies, 2 runs (4 atoms, 108 k-points): 13 s (bands at 30 k-points) and 33 s (bands at 347 k-points) on 4 vCPUs (Intel Xeon).", "Together these used 9.9 vCPU-minutes."]}}